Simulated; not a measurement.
{"series": "surface segregation, as the face changes (dopant: O; its sublattice: anion sites; crystal: GaN; cover: H)", "what_changes": "the face", "about": "These values are gathered from the members' own records, and the series may have further members that aren't given here. A pair of members is compared in the methods that have both. The methods disagree on it if two put it in opposite orders, each by more than any stated margin, and it's otherwise too close to tell if one is within that margin. Signs are counted likewise. A percentage is null where the mean size is within the margin. Agreement between methods doesn't show that they're right.", "quantities": [{"quantity": "the segregation energy from a deep layer to the lowest site in the outermost layer of the atoms that it replaces, with any cover left in place, in eV", "methods_and_checks": ["Plane-wave PAW DFT on slabs in the DFT code, with no zero-point terms. The structures were relaxed with r²SCAN+rVV10, and any other method is a single point on those. This sort of step missed our check against measurements. Against 6 measured segregation enthalpies on Si(001) and Ge(001), r²SCAN+rVV10 was off by 0.29 eV on average (53% of their mean size), and too low in 4. On the same structures the error was 0.30 eV (53%) in HSE06-D3(BJ), 0.26 eV (47%) in rev-vdW-DF2, 0.28 eV (51%) in RPBE. Of 9 differences over 0.3 eV between those cases, r²SCAN+rVV10 had the right sign in 8, and was off by 0.39 eV (72%) on average. The references are all one laboratory's, from growth that may not have reached equilibrium, and no compound was checked. RPBE has no dispersion term, so can put a state that dispersion binds, as it does a large adsorbed molecule, far too high. The methods' agreement is therefore also counted without it. "], "members": [{"member": "(000-1), with one top atom in four uncovered", "note": "Its own record lists a doubt. The program warned of one of its states in HSE06-D3(BJ) and RPBE.", "r²SCAN+rVV10": -0.82, "HSE06-D3(BJ)": -0.93, "rev-vdW-DF2": -0.81, "RPBE": -0.75}, {"member": "(0001), with one top atom in four uncovered", "note": "Its own record lists a doubt. Its deep reference's carrier is trapped far from the dopant, so the value depends on that depth.", "r²SCAN+rVV10": -1.03, "HSE06-D3(BJ)": -1.16, "rev-vdW-DF2": -0.89, "RPBE": -0.83}, {"member": "(0001)-2×2 with N adatoms", "note": "Its own record lists a doubt.", "r²SCAN+rVV10": -0.5, "HSE06-D3(BJ)": -0.72, "rev-vdW-DF2": -0.36, "RPBE": -0.28}], "agreement": {"margin": 0.03, "all methods but RPBE": {"on_each_member's_sign": {"agree": 3, "disagree": 0}, "on_each_pair's_order": {"agree": 3, "disagree": 0}}, "all methods": {"on_each_member's_sign": {"agree": 3, "disagree": 0}, "on_each_pair's_order": {"agree": 3, "disagree": 0}}, "HSE06-D3(BJ) against r²SCAN+rVV10": {"on_each_member's_sign": {"agree": 3, "disagree": 0}, "on_each_pair's_order": {"agree": 3, "disagree": 0}, "mean_difference": -0.153, "mean_absolute_difference_as_percent_of_the_mean_size": 19.6, "mean_absolute_difference_in_changes_between_members_as_percent_of_their_mean_size": 20.8}, "rev-vdW-DF2 against r²SCAN+rVV10": {"on_each_member's_sign": {"agree": 3, "disagree": 0}, "on_each_pair's_order": {"agree": 3, "disagree": 0}, "mean_difference": 0.0967, "mean_absolute_difference_as_percent_of_the_mean_size": 12.3, "mean_absolute_difference_in_changes_between_members_as_percent_of_their_mean_size": 24.5}, "RPBE against r²SCAN+rVV10": {"on_each_member's_sign": {"agree": 3, "disagree": 0}, "on_each_pair's_order": {"agree": 3, "disagree": 0}, "mean_difference": 0.163, "mean_absolute_difference_as_percent_of_the_mean_size": 20.9, "mean_absolute_difference_in_changes_between_members_as_percent_of_their_mean_size": 28.3}}}, {"quantity": "the segregation energy from a deep layer to the lowest site in the second outermost layer of the atoms that it replaces, with any cover left in place, in eV", "methods_and_checks": ["Plane-wave PAW DFT on slabs in the DFT code, with no zero-point terms. The structures were relaxed with r²SCAN+rVV10, and any other method is a single point on those. This sort of step missed our check against measurements. Against 6 measured segregation enthalpies on Si(001) and Ge(001), r²SCAN+rVV10 was off by 0.29 eV on average (53% of their mean size), and too low in 4. On the same structures the error was 0.30 eV (53%) in HSE06-D3(BJ), 0.26 eV (47%) in rev-vdW-DF2, 0.28 eV (51%) in RPBE. Of 9 differences over 0.3 eV between those cases, r²SCAN+rVV10 had the right sign in 8, and was off by 0.39 eV (72%) on average. The references are all one laboratory's, from growth that may not have reached equilibrium, and no compound was checked. RPBE has no dispersion term, so can put a state that dispersion binds, as it does a large adsorbed molecule, far too high. The methods' agreement is therefore also counted without it. "], "members": [{"member": "(000-1), with one top atom in four uncovered", "note": "Its own record lists a doubt. The program warned of one of its states in HSE06-D3(BJ).", "r²SCAN+rVV10": -0.03, "HSE06-D3(BJ)": -0.05, "rev-vdW-DF2": -0.05, "RPBE": -0.03}, {"member": "(0001), with one top atom in four uncovered", "note": "Its own record lists a doubt. Its deep reference's carrier is trapped far from the dopant, so the value depends on that depth.", "r²SCAN+rVV10": -0.39, "HSE06-D3(BJ)": -0.45, "rev-vdW-DF2": -0.32, "RPBE": -0.3}, {"member": "(0001)-2×2 with N adatoms", "note": "Its own record lists a doubt.", "r²SCAN+rVV10": -0.7, "HSE06-D3(BJ)": -0.78, "rev-vdW-DF2": -0.62, "RPBE": -0.54}], "agreement": {"margin": 0.03, "all methods but RPBE": {"on_each_member's_sign": {"agree": 2, "disagree": 0, "too_close_to_tell": 1}, "on_each_pair's_order": {"agree": 3, "disagree": 0}}, "all methods": {"on_each_member's_sign": {"agree": 2, "disagree": 0, "too_close_to_tell": 1}, "on_each_pair's_order": {"agree": 3, "disagree": 0}}, "HSE06-D3(BJ) against r²SCAN+rVV10": {"on_each_member's_sign": {"agree": 2, "disagree": 0, "too_close_to_tell": 1}, "on_each_pair's_order": {"agree": 3, "disagree": 0}, "mean_difference": -0.0533, "mean_absolute_difference_as_percent_of_the_mean_size": 14.3, "mean_absolute_difference_in_changes_between_members_as_percent_of_their_mean_size": 9.0}, "rev-vdW-DF2 against r²SCAN+rVV10": {"on_each_member's_sign": {"agree": 2, "disagree": 0, "too_close_to_tell": 1}, "on_each_pair's_order": {"agree": 3, "disagree": 0}, "mean_difference": 0.0433, "mean_absolute_difference_as_percent_of_the_mean_size": 15.2, "mean_absolute_difference_in_changes_between_members_as_percent_of_their_mean_size": 14.9}, "RPBE against r²SCAN+rVV10": {"on_each_member's_sign": {"agree": 2, "disagree": 0, "too_close_to_tell": 1}, "on_each_pair's_order": {"agree": 3, "disagree": 0}, "mean_difference": 0.0833, "mean_absolute_difference_as_percent_of_the_mean_size": 22.3, "mean_absolute_difference_in_changes_between_members_as_percent_of_their_mean_size": 23.9}}}]}